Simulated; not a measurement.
{"formula": "CoAs2", "space_group": "P2_1/c", "property": "point defect", "of": {"defect": "As vacancy", "site": ["As", "4e", 0.1571, 0.1344, 0.8259]}, "method": {"name": "HSE06 supercell at one k-point, with the atoms held where r²SCAN left them after a search in PBEsol, and corrected for its size", "program": "VASP 6.6.1, with our DFT code for the band gap and the permittivities, and pydefect 0.10.1 for the correction", "known_error": "This sort of defect wasn't checked systematically, but donors' levels deeper than 0.1 eV were 0.3 eV from measured ones on average, and anion vacancies' 0.5 eV."}, "notes": ["HSE06 may make the gap of a non-magnetic compound of Co far too wide, as it does pyrite's by over 1 eV, so levels may lie nearer one edge or both than is given."], "caution": "Some of these results are doubtful; see the notes after them.", "structure": {"cell": {"a": 5.886, "b": 5.847, "c": 5.937, "beta": 115.78}, "sites": [["Co", "4e", 0.2286, 0.0012, 0.2157], ["As", "4e", 0.1571, 0.1344, 0.8259], ["As", "4e", 0.3459, 0.6324, 0.1335]], "relaxed_in": "r²SCAN", "starting_structure": "a measured one from the Crystallography Open Database"}, "values": {"host_band_gap_eV": 0.28, "stable_charges": null, "transition_levels": null}, "ground_state": {"method": "r²SCAN", "program": "our DFT code", "energy_above_hull_meV_per_atom": 0, "magnetic_order": "none"}, "notes_on_the_results": {"notes": ["Charges from +3 to −3 were calculated, in a supercell of 72 atoms whose images lie 10.7 Å apart. There, at one mean-value k-point, away from Γ, VASP relaxed 14 defect structures with PBEsol, and then, with r²SCAN, the best at each charge that the defect held. A relaxation stops, often at its first step in the second functional, once it is predicted to gain under 4 meV more in the first or 8 meV in the second, and that gain is counted. One that runs out of steps may have up to 50 meV left. The size correction (after Kumagai and Oba) uses a static permittivity of 32 to 39 by axis, from our DFT code's perturbation theory with r²SCAN. That functional gives this crystal a direct gap of only 0.30 eV, so the permittivity is a rough one, from a coarse k-mesh that avoids the points of high symmetry. Of two sites it is on the one that is lowest at a charge of +1, by 0.06 eV in PBEsol. Its other charges were started only there, and on another site its levels may differ.", "VASP then ran HSE06 on three of the defect's structures and on the perfect cell, with the atoms held. Those are the states that were stable in r²SCAN or might become so, and the hybrid hasn't tested any other charge. The valence-band top is the perfect cell's highest level, moved by r²SCAN's step from its k-point to the true top, and the gap of 0.3 eV is HSE06's by our DFT code.", "The defect seems to be neutral at every Fermi level, with no level found in the gap. No positive state was found to be stable in the gap. No negative state was found to be stable in the gap (though the crossing (0/−2) lies only 0.17 eV inside the conduction band).", "Counting from the valence-band top, the study from r²SCAN's energies, in the same gap, has (0/−1) shallow, under 0.01 eV from the valence-band top by a hydrogen-like model.", "At a charge of 0, with one unpaired electron and 52% of the atoms' spin on five Co, its 3 nearest Co (at first 2.31 Å away) move about 0.15 Å outwards, and its nearest As (at first 2.47 Å away) moves about 0.05 Å outwards.", "At a charge of 0 the host's own atoms have taken moments in the hybrid, which the runs without spin lack. That can make it far too stable, so these levels and energies can't be trusted.", "In our runs such a defect very seldom keeps an odd electron at every Fermi level, so another stable charge and its level may well have been missed.", "The study in r²SCAN has these doubts, which the hybrid hasn't tested. A separate search, for the crystal's doping limits, found this defect lower, with a formation energy at the valence-band top of 2.11 eV at a charge of +1, though perhaps on another site. So a stable charge or a level may be missing or wrong here.", "The remaining notes are on the crystal's structure and ground state.", "In r²SCAN, a gap as narrow as this crystal's is often half the real one, or less."]}, "run_times": {"this_property": ["Our DFT code, r²SCAN single point (12 atoms, 48 k-points): 10 s on 4 vCPUs (AMD EPYC).", "Our DFT code, HSE06 single point with band energies, 2 runs (12 atoms, 96 k-points): 3.5 min (bands at 5 k-points) and 4.3 min (bands at 7 k-points) on 16 vCPUs (AMD EPYC).", "Our DFT code, r²SCAN single point with band energies (12 atoms, 5×5×5 k-mesh, bands at 4 k-points): 11 s on 4 vCPUs (AMD EPYC).", "Our DFT code, r²SCAN DFPT permittivity and Born charges with their ground state (12 atoms, 48 k-points): 5.2 min on 16 vCPUs (AMD EPYC).", "Our DFT code, r²SCAN DFPT Γ-point phonons with their ground state (12 atoms, 48 k-points): 21 min on 16 vCPUs (AMD EPYC).", "pydefect, finite-size charge corrections, 15 runs: 2 to 3 s each on 4 vCPUs, summing to 36 s.", "Its runs, timed or not, include those on the perfect crystal, and the semilocal search for the defect's structures."]}}